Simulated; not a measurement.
{"formula": "C14H14Zr", "space_group": "Cc", "property": "orbital make-up of the electronic states", "method": {"name": "r²SCAN+rVV10, with Löwdin's projections of the states", "program": "our DFT code", "known_error": "In our tests on 61 crystals, our DFT code and VASP agreed within 0.05 eV on a centre and 1 point on a share nine times in ten, but another choice of orbitals often changes a share by 10 to 60% of itself, and typically moves a centre by 0.1 eV, or by 0.3 for an early metal's d and 0.7 for a metal's p."}, "notes": ["Our DFT code projects the states on free atoms' orbitals, made orthogonal by Löwdin's method, and our own script averages over energy, so counts and shares are approximate.", "A shell's centre is the mean energy of the middle 80% of its filled states, over all its element's atoms, and its marks are the means around their 10% and 90% points. Its count includes its share of the bonds, so a formally empty shell has one too.", "Energies are from the valence-band top, and states are counted down to −12 eV, or −17 for Zr 4d and C 2p. A shell may have gaps between its marks, so its centre is a mean and needn't be a level. Weight in a distant band can pull a mark far out, and the centre too.", "The shares of the highest filled and the lowest empty state are means over any states that are degenerate with them. Those within 0.3 eV can differ, since a flatter band nearby can outweigh that state.", "The rest of the states lies in shells that aren't named, such as most elements' outer s, or in no orbital, as between the atoms. Most metals' empty p shells aren't projected on, so their neighbours' counts and shares take in part of that weight.", "The remaining notes are on the crystal's structure and ground state.", "In a crystal of molecules, the gap in r²SCAN+rVV10 was typically 35 to 45% narrower than by G₀W₀ in our tests."], "structure": {"cell": {"a": 12.1, "b": 9.104, "c": 9.814, "beta": 92.13}, "sites": [["Zr", "4a", 0.0012, 0.226, -0.0021], ["C", "4a", 0.0411, 0.4822, 0.0772], ["C", "4a", 0.0523, 0.3036, 0.2418], ["C", "4a", 0.089, 0.0029, 0.085], ["C", "4a", 0.115, 0.3906, 0.1541], ["C", "4a", 0.133, 0.2991, 0.8319], ["C", "4a", 0.1514, 0.0706, 0.9848], ["C", "4a", 0.1669, 0.1705, 0.9004], ["C", "4a", 0.2954, 0.317, 0.4736], ["C", "4a", 0.3224, 0.2214, 0.3657], ["C", "4a", 0.3464, 0.454, 0.4508], ["C", "4a", 0.3886, 0.3003, 0.2755], ["C", "4a", 0.4041, 0.4438, 0.3279], ["C", "4a", 0.4328, 0.0484, 0.6185], ["C", "4a", 0.4393, 0.1601, 0.719], ["H", "4a", 0.0484, 0.0997, 0.5554], ["H", "4a", 0.0634, 0.4396, 0.5001], ["H", "4a", 0.0854, 0.223, 0.313], ["H", "4a", 0.1095, 0.2878, 0.7246], ["H", "4a", 0.1259, -0.0015, 0.1878], ["H", "4a", 0.1801, 0.3987, 0.8529], ["H", "4a", 0.2039, 0.3873, 0.1481], ["H", "4a", 0.2466, 0.2887, 0.5599], ["H", "4a", 0.297, 0.1081, 0.3544], ["H", "4a", 0.3424, 0.4504, 0.0155], ["H", "4a", 0.3575, -0.0019, 0.5781], ["H", "4a", 0.3701, 0.2078, 0.7698], ["H", "4a", 0.4222, 0.2563, 0.1836], ["H", "4a", 0.4514, 0.4703, 0.7816]], "relaxed_in": "r²SCAN+rVV10", "starting_structure": "a measured one from the Crystallography Open Database"}, "values": {"filled_shells": {"Zr 4d": {"electrons_per_atom": 2.6, "centre_eV": -2.09, "lower_mark_eV": -10.1, "upper_mark_eV": 0.0}, "C 2p": {"electrons_per_atom": 3.1, "centre_eV": -5.24, "lower_mark_eV": -10.8, "upper_mark_eV": -1.4}, "H 1s": {"electrons_per_atom": 0.7, "centre_eV": -6.52, "lower_mark_eV": -9.2, "upper_mark_eV": -4.2}}, "shares_within_0.3_eV_of_the_valence_band_top_percent": {"C 2p": 58, "Zr 4d": 34, "H 1s": 2, "the rest": 6}, "shares_within_0.3_eV_of_the_conduction_band_bottom_percent": {"C 2p": 56, "Zr 4d": 26, "H 1s": 7, "the rest": 12}, "shares_of_the_highest_filled_state_percent": {"C 2p": 58, "Zr 4d": 34, "H 1s": 2, "the rest": 6}, "shares_of_the_lowest_empty_state_percent": {"C 2p": 54, "Zr 4d": 26, "H 1s": 6, "the rest": 14}}, "ground_state": {"method": "r²SCAN+rVV10", "program": "our DFT code", "energy_above_hull_meV_per_atom": 211, "magnetic_order": "none"}, "run_times": {"this_property": ["Our DFT code, r²SCAN+rVV10 single point with density of states (58 atoms, 48 k-points, 384-point k-mesh for the density of states): 2.3 min on 16 vCPUs (AMD EPYC)."]}}